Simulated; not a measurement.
{"formula": "Ba5PbS6", "space_group": "C2/m", "property": "Bader charges", "method": {"name": "r²SCAN+rVV10, with Bader's analysis of the density", "program": "our DFT code", "known_error": "In our tests on over 100 crystals, our DFT code's and VASP's mean charges of an element differed by 0.01 e in the median, and by about 0.3 e at most, in perchlorates, where our DFT code's match a calculation with all the electrons."}, "notes": ["A Bader charge is not an oxidation state: in a salt it's usually smaller, and in an alloy it also counts how the atoms share the space.", "Our own script averages the atoms' charges, and gives any maximum of the density on a bond between two like atoms of a non-metal or metalloid to those atoms.", "The values leave out spin–orbit coupling.", "The remaining notes are on the crystal's structure and ground state.", "The gap in r²SCAN+rVV10 is typically 20 to 30% too narrow, by our tests."], "structure": {"cell": {"a": 7.741, "b": 13.405, "c": 7.735, "beta": 109.48}, "sites": [["Ba", "2a", 0, 0, 0], ["Ba", "4g", 0, 0.3342, 0], ["Ba", "4h", 0, 0.1668, 0.5], ["Pb", "2d", 0, 0.5, 0.5], ["S", "4i", 0.2558, 0, 0.7458], ["S", "8j", 0.2452, 0.3369, 0.7463]], "relaxed_in": "r²SCAN+rVV10", "starting_structure": "a calculated one from the Alexandria database"}, "values": {"mean_charges_e": {"Ba": 1.46, "Pb": 1.04, "S": -1.39}, "mean_basin_volumes_Å3": {"Ba": 27.4, "Pb": 27.2, "S": 35.7}}, "ground_state": {"method": "r²SCAN+rVV10", "program": "our DFT code", "energy_above_hull_meV_per_atom": 8, "magnetic_order": "none"}, "run_times": {"this_property": ["Our DFT code, r²SCAN+rVV10 single point with Bader charges (12 atoms, 5×5×5 k-mesh): 13 s on 16 vCPUs (Intel Xeon)."]}}